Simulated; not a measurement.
{"formula": "BaTa2Nb2O6", "space_group": "P4/mmm", "property": "band gap", "method": {"name": "HSE06, without phonons or spin–orbit coupling, but for the values that name the coupling", "program": "dft", "known_error": "In our tests HSE06 closed several narrow gaps, of up to 0.3 eV, and an optical one of 0.75 eV. A zero can also be false where the real crystal has a lower symmetry."}, "notes": ["The calculation keeps the crystal's symmetry, so it could miss a gap that needs orbitals or charges to order, or atoms to pair."], "values": {"band_gap_eV": 0.0, "band_gap_with_spin_orbit_eV": 0.0}, "structure": {"cell": {"a": 4.177, "c": 8.211}, "sites": [["Ba", "1a", 0, 0, 0], ["Ta", "2h", 0.5, 0.5, 0.2539], ["Nb", "2e", 0, 0.5, 0.5], ["O", "1b", 0, 0, 0.5], ["O", "1c", 0.5, 0.5, 0], ["O", "4i", 0, 0.5, 0.2397]], "relaxed_in": "r²SCAN", "starting_structure": "a calculated one, made by putting other elements into a structure from the Materials Project or the Crystallography Open Database and relaxing it with the learned potential PET-OMat"}, "ground_state": {"method": "r²SCAN", "program": "dft", "energy_above_hull_meV_per_atom": 10, "band_gap_eV": 0.0, "band_gap_with_spin_orbit_eV": 0.0, "magnetic_order": "none"}, "notes_on_the_results": {"notes": ["When HSE06 is made self-consistent with spin–orbit coupling, there is still no gap."]}, "run_times": {"this_property": ["HSE06 single point with band energies (11 atoms, 128 k-points, bands at 3 k-points): 49 s on 16 vCPUs (AMD EPYC).", "HSE06 single point (11 atoms, 128 k-points): 39 s on 16 vCPUs (Intel Xeon).", "r²SCAN+SOC single point with band energies (11 atoms, 192 k-points, with a search for the band edges over many further k-points): 11 s on 16 vCPUs (AMD EPYC).", "HSE06+SOC single point with band energies (11 atoms, 128 k-points, bands at 1 k-point): 6.0 min on 16 vCPUs (AMD EPYC).", "Together these used 2.1 vCPU-hours."]}}